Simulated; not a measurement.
{"formula": "Ca2Au3Ga6", "space_group": "P-62m", "property": "orbital make-up of the electronic states", "method": {"name": "r²SCAN, with Löwdin's projections of the states", "program": "our DFT code", "known_error": "In our tests on 61 crystals, our DFT code and VASP agreed within 0.05 eV on a centre and 1 point on a share nine times in ten, but another choice of orbitals often changes a share by 10 to 60% of itself, and typically moves a centre by 0.1 eV, or by 0.3 for an early metal's d and 0.7 for a metal's p."}, "notes": ["Our DFT code projects the states on free atoms' orbitals, made orthogonal by Löwdin's method, and our own script averages over energy, so counts and shares are approximate.", "A shell's centre is the mean energy of the middle 80% of its filled states, over all its element's atoms, and its marks are the means around their 10% and 90% points. Its count includes its share of the bonds, so a formally empty shell has one too.", "Energies are from the Fermi level, and states are counted down to −12 eV, or −17 for Ga 4s and Ga 4p. A shell may have gaps between its marks, so its centre is a mean and needn't be a level. Weight in a distant band can pull a mark far out, and the centre too.", "Densities of states are of both spins, and are converged to about 5%, except beside narrow peaks and in dips. Those at the Fermi level are averaged over about 0.1 eV, so beside a steep edge they take in its tail.", "The rest of the states lies in shells that aren't named, such as most elements' outer s, or in no orbital, as between the atoms. Most metals' empty p shells aren't projected on, so their neighbours' counts and shares take in part of that weight.", "The empty d shell of Ca is projected on for the shares, and not for the counts.", "The d shell of Ca is wide enough to take in part of the neighbours' states, so its weight at the Fermi level can be too high.", "These states are calculated without spin–orbit coupling, which would split Au 5d."], "structure": {"cell": {"a": 7.812, "c": 4.189}, "sites": [["Ca", "2c", "1/3", "2/3", 0], ["Au", "3g", 0.3761, 0, 0.5], ["Ga", "3f", 0.1896, 0, 0], ["Ga", "3g", 0.6988, 0, 0.5]], "relaxed_in": "r²SCAN", "starting_structure": "a calculated one from the Alexandria database"}, "values": {"filled_shells": {"Au 5d": {"electrons_per_atom": 9.6, "centre_eV": -5.28, "lower_mark_eV": -6.3, "upper_mark_eV": -4.0}, "Ga 4s": {"electrons_per_atom": 1.2, "centre_eV": -6.31, "lower_mark_eV": -9.8, "upper_mark_eV": -1.7}, "Ga 4p": {"electrons_per_atom": 2.3, "centre_eV": -3.37, "lower_mark_eV": -8.0, "upper_mark_eV": -0.5}}, "states_at_the_fermi_level_per_eV_per_atom": 0.32, "mean_states_per_eV_per_atom_in_ranges_from_the_fermi_level": {"−1.5 to 0 eV": 0.41, "−0.3 to 0 eV": 0.4, "0 to 0.3 eV": 0.26, "0 to 1.5 eV": 0.27}, "shares_at_the_fermi_level_percent": {"Ga 4p": 59, "Ca 3d": 15, "Ga 4s": 9, "Au 5d": 6, "the rest": 10}, "states_at_the_fermi_level_per_eV_per_atom_of_its_element": {"Ca 3d": 0.27, "Au 5d": 0.077, "Ga 4s": 0.052, "Ga 4p": 0.35}}, "ground_state": {"method": "r²SCAN", "program": "our DFT code", "energy_above_hull_meV_per_atom": 9, "magnetic_order": "none"}, "notes_on_the_results": {"notes": ["Within 1.5 eV of the Fermi level the density of states, per eV and atom and averaged over about 0.1 eV, is highest (0.46) at −1.05 eV. Within 1.5 eV of the Fermi level it is lowest (0.24) at the upper end of that range."]}, "run_times": {"this_property": ["Our DFT code, r²SCAN single point with density of states, 2 runs (11 atoms, 324 k-points, 1,600-point k-mesh for the density of states): 23 to 31 s each on 16 vCPUs (AMD EPYC).", "Of these, the runs added for the analysis of the shells (methods run: r²SCAN) used 8.3 vCPU-minutes.", "Of these, the runs added for the analysis of the Fermi level (methods run: r²SCAN) used 6.1 vCPU-minutes.", "A calculation may also rest on runs that weren't added for it."]}}